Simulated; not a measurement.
{"formula": "La5Cu2Al", "space_group": "I4/mcm", "property": "electric field gradients and quadrupole couplings", "method": {"name": "r²SCAN", "program": "dft", "known_error": "In our tests on 74 crystals, none a known magnet or with a U, 83 quadrupole couplings lay typically 10% from the measured ones, but small ones can be far off, and in four salts with nearly degenerate d orbitals Fe's Mössbauer splittings were mostly 1.6 to 3 times too large."}, "notes": ["The gradients are for atoms at rest. Vzz is the tensor's principal value of largest size. A coupling is the size of eQVzz/h, for the isotope's tabulated quadrupole moment Q (Stone, IAEA, INDC(NDS)-0833, 2021). A site's number counts its element's sites in the structure's order.", "The gradients are those of the magnetic state, whose order, uneven filling of the orbitals or slight distortion can give a site a gradient or an asymmetry that the structure's symmetry forbids. Where it makes a site's atoms differ, the largest is given. An NQR line leaves out the hyperfine field of that order, which would split it."], "caution": "Some of these results are doubtful; see the notes after them.", "values": {"sites": {"La1": {"Vzz_1e21_V_per_m2": -5.25, "asymmetry": 0.0, "isotope": "139La", "quadrupole_coupling_size_MHz": 26.2, "highest_NQR_line_MHz": 5.61}, "La2": {"Vzz_1e21_V_per_m2": 8.92, "asymmetry": 0.79, "isotope": "139La", "quadrupole_coupling_size_MHz": 44.4, "highest_NQR_line_MHz": 8.88}, "Cu": {"Vzz_1e21_V_per_m2": -4.25, "asymmetry": 0.31, "Vzz_axis": "at right angles to c (towards a neighbouring Cu)", "isotope": "63Cu", "quadrupole_coupling_size_MHz": 22.6, "highest_NQR_line_MHz": 11.5}, "Al": {"Vzz_1e21_V_per_m2": -0.22, "asymmetry": 0.0, "isotope": "27Al", "quadrupole_coupling_size_MHz": 0.795, "highest_NQR_line_MHz": 0.238}}}, "structure": {"cell": {"a": 8.3, "c": 13.261}, "sites": [["La", "4c", 0, 0, 0], ["La", "16l", 0.1597, 0.6597, 0.1454], ["Cu", "8h", 0.3781, 0.8781, 0], ["Al", "4a", 0, 0, 0.25]], "relaxed_in": "r²SCAN", "starting_structure": "a calculated one from the Alexandria database"}, "ground_state": {"method": "r²SCAN", "program": "dft", "energy_above_hull_meV_per_atom": 41, "magnetic_order": "ferromagnetic", "kind_of_order_is_decided_in_this_method": false}, "notes_on_the_results": {"notes": ["By Löwdin's projections, Cu's d orbitals hold 9.67 electrons, and dxy + dx²−y² − (dxz + dyz)/2 − dz² is 0.00, with z along the axis of Vzz. These counts move charge from anions to cations, so they compare only between sites with like neighbours, and to about 0.03 electron. A positive imbalance makes Vzz more positive, but uneven p orbitals, which aren't counted, often outweigh it.", "At La1, La2 and Al, a coarser mesh of k-points may change the gradient by up to a quarter, or by 0.04 × 10²¹ V/m² where it is small.", "The remaining notes are on the crystal's structure and ground state.", "The magnetic order is undecided, since a rougher run with opposed spins, which are slight within the atomic spheres, ended near or below parallel spins and wasn't followed up. DFT often gives a metal weak moments that the real one lacks, so this one's may not be real."]}, "run_times": {"this_property": ["r²SCAN single point with electric field gradients, 2 runs (16 atoms, spin-polarised): 53 s (200 k-points) and 98 s (432 k-points) on 16 vCPUs (AMD EPYC).", "r²SCAN single point (16 atoms, 200 k-points, spin-polarised): 83 s on 16 vCPUs (AMD EPYC).", "Together these used 62 vCPU-minutes."]}}